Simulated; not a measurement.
{"formula": "Sc4Zn2Ga5", "space_group": "P2/m", "property": "relaxed structure and formation energy", "method": {"name": "r²SCAN", "program": "dft", "known_error": "On alloys and other crystals with few anions or none in our tests, it missed measured formation enthalpies by 0.05 eV per atom and volumes by 1.5% on average. Its competing phases and elements may have used any of our builds. Put on one zero, their energies agreed within 0.13 meV per atom in nine of ten, but about one magnetic run in fifty ended in another state."}, "notes": ["A learned potential took the relaxation's first steps, and DFT finished it. No distortion of lower symmetry was looked for, except any that an order of spins or orbitals brings, so the crystal may be unstable against one.", "The hull is built from a list of measured and predicted phases of these elements, in the same method. Most of those were relaxed by a learned potential and then loosely by DFT, which in a few left the potential's cell as it was.", "In our tests the cohesive energies of 22 transition metals missed by 0.4 eV per atom on average, and a compound carries its elements' errors in proportion.", "The states at the Fermi level are averaged over about 0.1 eV.", "A label such as Sc1 counts that element's sites, in the structure's order.", "The formation energy is relative to hcp Sc (ferromagnetic in r²SCAN, unlike the real metal; the moments lower that metal by about 40 meV per Sc atom), hcp Zn and α-Ga.", "Our list of phases has no other structure of this formula, so none was compared."], "structure": {"cell": {"a": 6.94, "b": 3.182, "c": 8.954, "beta": 94.33}, "sites": [["Sc", "2m", 0.2213, 0, 0.5621], ["Sc", "2m", 0.3268, 0, 0.1121], ["Zn", "2n", 0.4396, 0.5, 0.367], ["Ga", "1b", 0, 0.5, 0], ["Ga", "2n", 0.0673, 0.5, 0.2991], ["Ga", "2n", 0.314, 0.5, 0.8345]], "relaxed_in": "r²SCAN", "before_relaxation": {"source": "a calculated one from the Alexandria database", "space_group": "P2/m", "cell": {"a": 7.012, "b": 3.183, "c": 9.039, "beta": 94.23}, "sites": [["Sc", "2m", 0.22, 0, 0.5627], ["Sc", "2m", 0.3264, 0, 0.1112], ["Zn", "2n", 0.4394, 0.5, 0.3669], ["Ga", "1b", 0, 0.5, 0], ["Ga", "2n", 0.0672, 0.5, 0.2997], ["Ga", "2n", 0.3143, 0.5, 0.8346]]}}, "values": {"formation_energy_eV_per_atom": -0.509, "energy_above_hull_meV_per_atom": 128, "cohesive_energy_eV_per_atom": 3.53, "band_gap_eV": 0.0, "states_at_fermi_level_per_eV_per_atom": 0.64, "unenhanced_sommerfeld_coefficient_mJ_per_K2_per_mol_of_atoms": 1.5, "density_g_per_cm3": 5.55, "volume_Å3_per_atom": 17.92, "magnetic_order": "none", "dimensions_of_bonding": 3, "is_polar": false, "nearest_neighbours_Å": {"Zn–Zn": 2.46, "Zn–Ga": 2.58, "Ga–Ga": 2.68, "Sc–Zn": 2.84}, "neighbours": {"Sc1": "4 Zn (2 at 2.87 and 2 at 2.88 Å), 6 Ga (2 at 2.91, 2 at 2.94 and 2 at 2.97 Å) and 3 Sc (2 at 3.18 and 1 at 3.19 Å)", "Sc2": "2 Zn at 2.84 Å, 8 Ga at 2.89 to 3.01 Å and 3 Sc (2 at 3.18 and 1 at 3.25 Å)", "Zn": "3 Zn (1 at 2.46 and 2 at 3.18 Å), 2 Ga at 2.58 and 2.61 Å and 6 Sc (2 at 2.84, 2 at 2.87 and 2 at 2.88 Å)", "Ga1": "6 Ga (2 at 2.68, 2 at 2.73 and 2 at 3.18 Å) and 4 Sc at 2.89 Å", "Ga2": "1 Zn at 2.61 Å, 4 Ga (1 at 2.68, 1 at 2.82 and 2 at 3.18 Å) and 6 Sc (2 at 2.91, 2 at 2.97 and 2 at 3.01 Å)", "Ga3": "1 Zn at 2.58 Å, 4 Ga (1 at 2.73, 1 at 2.82 and 2 at 3.18 Å) and 6 Sc (2 at 2.94, 2 at 2.95 and 2 at 2.97 Å)"}, "lowest_mixture_of_other_formulas": [{"formula": "ScZnGa", "space_group": "P6_3mc", "share_of_atoms": 0.545, "formation_energy_eV_per_atom": -0.617, "structure_is_from": "our own calculations"}, {"formula": "Sc3Ga5", "space_group": "Pnma", "share_of_atoms": 0.364, "formation_energy_eV_per_atom": -0.655, "structure_is_from": "the Materials Project"}, {"formula": "ScGa", "space_group": "Cmcm", "share_of_atoms": 0.091, "formation_energy_eV_per_atom": -0.683, "structure_is_from": "the Materials Project"}], "energy_above_that_mixture_meV_per_atom": 128}, "notes_on_the_results": {"notes": ["Weak moments appear on a coarse mesh of k-points, but not on the finest."]}, "run_times": {"relaxation_and_ground_state": ["The learned potential PET-MAD, first guess at the structure, which DFT may not use (11 atoms): 12 s on 4 vCPUs (AMD EPYC).", "r²SCAN single point, 2 runs (11 atoms): 14 s (160 k-points, light settings) and 23 s (48 k-points, spin-polarised) on 4 vCPUs (Intel Xeon).", "r²SCAN single point, 13 runs: from 7 s (11 atoms, 160 k-points, spin-polarised, light settings) to 1.7 min (11 atoms, 448 k-points, spin-polarised) on 16 vCPUs, summing to 5.9 min.", "r²SCAN relaxation (11 atoms, 192 k-points, spin-polarised, 5 steps): 40 s on 16 vCPUs (Intel Xeon).", "r²SCAN single point with band energies (11 atoms, 240 k-points, bands at 324 k-points): 20 s on 16 vCPUs (Intel Xeon).", "Together these used 1.9 vCPU-hours."]}}